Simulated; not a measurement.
{"formula": "Ba3Lu4O9", "space_group": "R32", "property": "Raman spectrum", "method": {"name": "harmonic modes at Γ, from force constants, Born charges and Raman tensors by perturbation theory in r²SCAN, with Placzek's formula for a powder's areas at 532 nm and 300 K, off resonance", "program": "The DFT code, with our own scripts for the modes, their symmetries and their areas", "known_error": "In our tests on 40 insulators, half of 110 measured Raman lines were met within 1.4%, and nine in ten within 7%; the line of largest area was the one that is measured strongest in 8 of 10 crystals (whose spectra we took from memory), and no efficiency was set against a measured one."}, "notes": ["Strongest means of largest area. Widths aren't calculated, and a narrow line may stand taller.", "Only a few kinds of bond are examined in naming a mode's motion, so it may also stretch others.", "Polar modes are given at their transverse frequencies, with only the Raman area that is scattered within about 15 cm⁻¹ of those. Their longitudinal and oblique waves scatter at other frequencies, and are left out of the lines, the total and the shares.", "The remaining notes are on the crystal's structure and ground state.", "The gap in r²SCAN is typically 20 to 30% too narrow, by our tests."], "caution": "Some of these results are doubtful; see the notes after them.", "values": {"lines_allowed_by_symmetry": 22, "strongest_line_cm-1": 158, "strongest_line_percent_of_area": 14, "strongest_line_efficiency_1e-9_per_cm_per_sr": 38, "total_efficiency_1e-9_per_cm_per_sr": 260, "lines": [{"frequency_cm-1": 74, "symmetry": "E", "area_percent_of_strongest": 18, "kinetic_energy_and_motion": "Ba 41%, Lu 38%, O 21%"}, {"frequency_cm-1": 78, "symmetry": "E", "area_percent_of_strongest": 18, "kinetic_energy_and_motion": "Ba 82%, Lu 18%"}, {"frequency_cm-1": 105, "symmetry": "E", "area_percent_of_strongest": 38, "kinetic_energy_and_motion": "Ba 90%"}, {"frequency_cm-1": 109, "symmetry": "A1", "area_percent_of_strongest": 26, "kinetic_energy_and_motion": "Ba 66%, Lu 33%"}, {"frequency_cm-1": 126, "symmetry": "A1", "area_percent_of_strongest": 89, "kinetic_energy_and_motion": "Lu 72%, O 18%"}, {"frequency_cm-1": 129, "symmetry": "E", "area_percent_of_strongest": 44, "kinetic_energy_and_motion": "Lu 57%, Ba 30%"}, {"frequency_cm-1": 133, "symmetry": "E", "area_percent_of_strongest": 7, "kinetic_energy_and_motion": "Lu 57%, O 27%, Ba 16%"}, {"frequency_cm-1": 156, "symmetry": "A1", "area_percent_of_strongest": 94, "kinetic_energy_and_motion": "O 80%"}, {"frequency_cm-1": 158, "symmetry": "E", "area_percent_of_strongest": 100, "kinetic_energy_and_motion": "O 77%, Lu 22%"}, {"frequency_cm-1": 186, "symmetry": "E", "area_percent_of_strongest": 15, "kinetic_energy_and_motion": "Lu 96%"}, {"frequency_cm-1": 187, "symmetry": "A1", "area_percent_of_strongest": 18, "kinetic_energy_and_motion": "Lu 56%, O 32%"}, {"frequency_cm-1": 204, "symmetry": "E", "area_percent_of_strongest": 12, "kinetic_energy_and_motion": "O 73%, Lu 23%"}, {"frequency_cm-1": 210, "symmetry": "A1", "area_percent_of_strongest": 2, "kinetic_energy_and_motion": "O 71%, Lu 26%"}, {"frequency_cm-1": 229, "symmetry": "E", "area_percent_of_strongest": 4, "kinetic_energy_and_motion": "O 90%"}, {"frequency_cm-1": 275, "symmetry": "E", "area_percent_of_strongest": 2, "kinetic_energy_and_motion": "O 90%"}, {"frequency_cm-1": 329, "symmetry": "E", "area_percent_of_strongest": 81, "kinetic_energy_and_motion": "O 97%"}, {"frequency_cm-1": 344, "symmetry": "E", "area_percent_of_strongest": 8, "kinetic_energy_and_motion": "O 100%; stretches Lu–O"}, {"frequency_cm-1": 411, "symmetry": "A1", "area_percent_of_strongest": 16, "kinetic_energy_and_motion": "O 99%; stretches Lu–O"}, {"frequency_cm-1": 464, "symmetry": "E", "area_percent_of_strongest": 1, "kinetic_energy_and_motion": "O 97%; stretches Lu–O"}, {"frequency_cm-1": 513, "symmetry": "E", "area_percent_of_strongest": 25, "kinetic_energy_and_motion": "O 99%; stretches Lu–O"}, {"frequency_cm-1": 520, "symmetry": "E", "area_percent_of_strongest": 12, "kinetic_energy_and_motion": "O 99%; stretches Lu–O"}, {"frequency_cm-1": 632, "symmetry": "A1", "area_percent_of_strongest": 65, "kinetic_energy_and_motion": "O 99%; stretches Lu–O"}], "optical_modes_by_where_symmetry_allows_them": {"Raman": "7A1", "infrared": "8A2", "Raman and infrared": "15E"}, "mean_electronic_permittivity": 4.02}, "structure": {"cell": {"a": 5.999, "c": 24.889}, "sites": [["Ba", "3a", 0, 0, 0], ["Ba", "6c", 0, 0, 0.4183], ["Lu", "6c", 0, 0, 0.157], ["Lu", "6c", 0, 0, 0.2819], ["O", "9d", 0.5498, 0, 0], ["O", "18f", 0.0121, 0.4611, 0.4436]], "relaxed_in": "r²SCAN", "starting_structure": "a calculated one from the Open Quantum Materials Database"}, "ground_state": {"method": "r²SCAN", "program": "dft", "energy_above_hull_meV_per_atom": 8, "magnetic_order": "none"}, "notes_on_the_results": {"notes": ["The line at 156 cm⁻¹ is 94% as strong as the strongest, so a small error could make them change places.", "For the three strongest lines, the sites with at least 15% of the kinetic energy are: O2 (40%) and O1 (37%) in the E line at 158 cm⁻¹; O2 (68%) in the A1 line at 156 cm⁻¹; Lu1 (71%) and O2 (16%) in the A1 line at 126 cm⁻¹. An element's sites are numbered in the structure's order.", "The polar mode at 25 cm⁻¹ is so soft that a small error in the forces would move it far.", "A separate calculation of its harmonic spectrum, by frozen waves, found no imaginary mode at its own wavevectors.", "The remaining notes are on the crystal's structure and ground state.", "The crystal lies 8 meV per atom above another structure of this formula, one from the Materials Project in space group R3."]}, "run_times": {"this_property": ["r²SCAN DFPT Γ-point phonons, permittivity and Born charges with their ground state (16 atoms, 49 k-points, further k-points of its own for the field's response): 56 s on 16 vCPUs (AMD EPYC).", "r²SCAN DFPT Raman tensors and χ⁽²⁾ with their ground state (16 atoms, 3×3×3 k-mesh, 4×4×4 k-mesh for the density and further k-points of its own for the field's response): 2.3 min on 16 vCPUs (AMD EPYC).", "Together these used 52 vCPU-minutes."]}}